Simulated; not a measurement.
{"formula": "Li2TlRhF6", "space_group": "C2/c", "property": "spin–orbit splittings at the band edges", "method": {"name": "r²SCAN with spin–orbit coupling", "program": "dft", "known_error": "In our tests on 11 semiconductors with no atom heavier than tellurium, r²SCAN's split-off energies were typically 5% under the measured ones (in Carrier and Wei, arXiv:cond-mat/0403409), while its gaps are usually too narrow, and its spin splittings have had only one test against measurement (Sakano et al., arXiv:1205.3005)."}, "notes": ["The bands, and so the gap, were made self-consistent with spin–orbit coupling, with no atom moved.", "The crystal has an inversion, which with time reversal keeps every level twofold, so no band's spins are split.", "Coordinates of k are in the reciprocal axes of the conventional cell.", "The remaining notes are on the crystal's structure and ground state.", "In our tests on compounds of Rh, Ir, Pd, Pt or Au with oxygen or a halogen, the gap in r²SCAN was typically 30 to 50% narrower than HSE06's, which may itself be too wide."], "structure": {"cell": {"a": 8.328, "b": 10.577, "c": 6.081, "beta": 89.92}, "sites": [["Li", "8f", 0.1501, 0.1009, 0.329], ["Tl", "4e", 0, 0.4061, 0.25], ["Rh", "4e", 0, 0.8091, 0.25], ["F", "8f", 0.0585, 0.1864, 0.0642], ["F", "8f", 0.1502, 0.3278, 0.6686], ["F", "8f", 0.1559, 0.0555, 0.6679]], "relaxed_in": "r²SCAN", "starting_structure": "a calculated one from the Alexandria database"}, "values": {"r²SCAN_gap_without_the_coupling_eV": 2.45, "r²SCAN_gap_with_the_coupling_eV": 2.39, "valence_top_at": "near k = (0.17, 1, −0.42)", "conduction_bottom_at": "Γ", "valence_spin_splitting_meV": 0, "valence_spin_splitting_coefficient_α_eV_Å": 0, "conduction_spin_splitting_meV": 0, "conduction_spin_splitting_coefficient_α_eV_Å": 0}, "ground_state": {"method": "r²SCAN", "program": "dft", "energy_above_hull_meV_per_atom": 41, "magnetic_order": "none"}, "notes_on_the_results": {"notes": ["Without the coupling, neither edge is a threefold level that lies clear of the other bands, so no split-off energy is given."]}, "run_times": {"this_property": ["r²SCAN+SOC single point with band energies (20 atoms, 36 k-points, with a search for the band edges over many further k-points): 24 s on 16 vCPUs (Intel Xeon)."]}}